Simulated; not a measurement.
{"formula": "SrCu2(BO3)2", "space_group": "I4/mcm", "property": "phonon spectrum", "method": {"name": "harmonic phonons by finite displacements in r²SCAN", "program": "Our DFT code for the forces and phonopy 4.13 for the interpolation, with our own scripts for the force constants and sums", "known_error": "In our tests of r²SCAN, 11 of 136 crystals with a measured structure had an imaginary mode, and in 7 crystals whose lowest mode was at 20i to 73i cm⁻¹, VASP's lay within 9 cm⁻¹ of it."}, "notes": ["The force constants are from frozen waves at 5 distinct wavevectors, on a superlattice that is at least 13 Å across.", "Its magnetic state has less symmetry than its space group, as has any distortion that comes with it, which can split modes, and where it makes two kinds of one named point, the softer is listed.", "The LO–TO splitting is from Born charges and ε∞ found by perturbation theory in our DFT code with PBEsol+U, on the crystal as relaxed in PBEsol+U, with a U of 7 eV on Cu, so the longitudinal modes and the highest frequency are less sure than the rest.", "The optical frequencies at Γ are without the shift of the longitudinal modes.", "The zone's boundary is listed only where a wave doubles the cell.", "The dispersion's lines are in the reciprocal axes of the conventional cell, and run from Γ up to the wave that doubles the primitive cell. A point with * is interpolated, which is least sure for the lowest branches, and can make a real mode imaginary. At ζ = 0 the longitudinal modes have their shift for that direction. The moments make some equivalent directions unlike. Each line is only one of those, and its indices don't say which.", "A negative frequency is an imaginary one.", "Wavevectors q are in the reciprocal axes of the conventional cell. After ≡ comes the shortest equivalent one.", "The remaining notes are on the crystal's structure and ground state.", "A non-collinear magnetic order, of which none was calculated, may be lower.", "r²SCAN can choose the wrong magnetic order, or give one to a crystal that really has none."], "caution": "Some of these results are doubtful; see the notes after them.", "structure": {"cell": {"a": 9.018, "c": 6.652}, "sites": [["Sr", "4a", 0, 0, 0.25], ["Cu", "8h", 0.1146, 0.6146, 0], ["B", "8h", 0.2959, 0.7959, 0], ["O", "8h", 0.4026, 0.9026, 0], ["O", "16k", 0.1461, 0.8276, 0]], "relaxed_in": "r²SCAN", "starting_structure": "a measured one from the Crystallography Open Database"}, "values": {"has_imaginary_modes": true, "most_imaginary_frequency_cm-1": -25, "most_imaginary_at": "Γ", "highest_frequency_cm-1": 1430, "optical_frequencies_at_gamma_cm-1": [-25, 76, 76, 83, 94, 95, 107, 114, 115, 116, 138, 138, 142, 157, 159, 165, 192, 197, 208, 208, 209, 228, 228, 236, 258, 280, 296, 310, 310, 312, 319, 377, 420, 421, 440, 442, 442, 454, 477, 609, 664, 664, 664, 675, 676, 676, 678, 689, 694, 707, 707, 937, 938, 960, 960, 1200, 1234, 1238, 1238, 1337, 1337, 1358, 1388], "highest_longitudinal_frequency_at_gamma_cm-1": 1408, "frequencies_at_zone_boundary_cm-1": {"q = (0, 0, 1) ≡ (1, 0, 0)": [10, 59, 60, 70, 72, 72, 74, 89, 90, 97, 98, 126, 130, 131, 131, 143, 166, 170, 189, 194, 208, 208, 212, 221, 222, 235, 236, 250, 263, 311, 311, 312, 319, 321, 378, 423, 424, 442, 443, 443, 465, 472, 611, 662, 667, 668, 669, 672, 676, 676, 693, 697, 706, 708, 940, 941, 955, 959, 1217, 1219, 1219, 1310, 1335, 1335, 1335, 1430], "q = (1/2, 1/2, 0)": [29, 29, 38, 70, 91, 94, 96, 99, 106, 107, 110, 115, 126, 147, 149, 151, 156, 162, 170, 177, 197, 210, 212, 228, 233, 234, 249, 250, 252, 275, 283, 287, 331, 355, 376, 382, 427, 428, 468, 469, 470, 479, 637, 639, 660, 665, 676, 676, 676, 678, 690, 701, 707, 707, 937, 941, 957, 959, 1217, 1219, 1238, 1262, 1337, 1357, 1373, 1420], "q = (1/2, 0, 1/2)": [38, 38, 83, 83, 92, 92, 99, 99, 112, 112, 135, 135, 147, 147, 155, 155, 161, 161, 166, 166, 196, 196, 206, 206, 237, 237, 251, 251, 257, 257, 305, 305, 329, 329, 395, 395, 436, 436, 450, 450, 470, 470, 634, 634, 668, 668, 678, 678, 686, 686, 697, 697, 701, 701, 939, 939, 957, 957, 1218, 1218, 1248, 1248, 1337, 1337, 1386, 1386]}, "dispersion_cm-1": {"(ζ, 0, 0)": {"ζ = 0": [-25, 0, 0, 0, 76, 76, 83, 94, 95, 107, 114, 115, 116, 138, 142, 153, 157, 159, 165, 192, 197, 208, 209, 209, 228, 228, 236, 258, 280, 296, 310, 312, 319, 326, 377, 421, 440, 440, 442, 454, 458, 477, 609, 663, 664, 670, 675, 676, 676, 683, 689, 694, 707, 707, 937, 939, 960, 960, 1200, 1234, 1238, 1253, 1337, 1358, 1388, 1408], "ζ = 1/2*": [23, 24, 52, 78, 83, 84, 91, 95, 99, 115, 116, 128, 135, 140, 152, 157, 159, 160, 163, 163, 165, 204, 208, 222, 235, 241, 248, 254, 256, 274, 295, 319, 329, 331, 394, 397, 435, 438, 443, 457, 472, 473, 633, 635, 667, 672, 675, 676, 681, 681, 685, 693, 706, 707, 938, 939, 958, 959, 1210, 1226, 1227, 1276, 1332, 1352, 1373, 1421], "ζ = 1": [10, 59, 60, 70, 72, 72, 74, 89, 90, 97, 98, 126, 130, 131, 131, 143, 166, 170, 189, 194, 208, 208, 212, 221, 222, 235, 236, 250, 263, 311, 311, 312, 319, 321, 378, 423, 424, 442, 443, 443, 465, 472, 611, 662, 667, 668, 669, 672, 676, 676, 693, 697, 706, 708, 940, 941, 955, 959, 1217, 1219, 1219, 1310, 1335, 1335, 1335, 1430]}, "(ζ, ζ, 0)": {"ζ = 0": [-25, 0, 0, 0, 76, 76, 83, 94, 95, 107, 114, 115, 116, 138, 142, 154, 157, 159, 165, 192, 197, 208, 209, 209, 228, 228, 236, 258, 280, 296, 310, 312, 319, 325, 377, 420, 439, 441, 442, 454, 458, 477, 609, 664, 664, 669, 675, 676, 677, 683, 689, 694, 707, 707, 938, 939, 960, 960, 1200, 1234, 1238, 1253, 1337, 1358, 1388, 1408], "ζ = 1/4*": [-9, 15, 56, 60, 75, 84, 96, 97, 105, 106, 114, 129, 130, 138, 139, 147, 155, 159, 165, 167, 190, 208, 211, 227, 232, 234, 235, 254, 277, 277, 290, 296, 327, 349, 377, 407, 423, 433, 460, 462, 467, 477, 622, 649, 666, 667, 675, 676, 678, 683, 691, 693, 707, 707, 937, 939, 959, 959, 1205, 1230, 1238, 1257, 1337, 1357, 1381, 1414], "ζ = 1/2": [29, 29, 38, 70, 91, 94, 96, 99, 106, 107, 110, 115, 126, 147, 149, 151, 156, 162, 170, 177, 197, 210, 212, 228, 233, 234, 249, 250, 252, 275, 283, 287, 331, 355, 376, 382, 427, 428, 468, 469, 470, 479, 637, 639, 660, 665, 676, 676, 676, 678, 690, 701, 707, 707, 937, 941, 957, 959, 1217, 1219, 1238, 1262, 1337, 1357, 1373, 1420]}, "(0, 0, ζ)": {"ζ = 0": [-25, 0, 0, 0, 76, 76, 93, 94, 95, 107, 114, 115, 116, 138, 138, 145, 157, 159, 165, 192, 197, 208, 209, 228, 228, 236, 258, 270, 280, 296, 310, 310, 312, 319, 377, 420, 421, 440, 442, 442, 454, 477, 609, 663, 664, 664, 676, 676, 678, 689, 694, 701, 707, 707, 937, 938, 960, 960, 1200, 1234, 1238, 1238, 1337, 1337, 1358, 1388], "ζ = 1/2*": [8, 38, 38, 59, 89, 92, 93, 94, 119, 119, 120, 123, 123, 136, 144, 149, 169, 179, 191, 194, 199, 199, 210, 211, 221, 221, 239, 254, 271, 305, 311, 312, 313, 320, 377, 424, 425, 441, 442, 442, 459, 471, 610, 663, 664, 665, 669, 672, 688, 695, 696, 696, 700, 710, 939, 941, 957, 958, 1210, 1227, 1227, 1267, 1336, 1336, 1342, 1406], "ζ = 1": [10, 59, 60, 70, 72, 72, 74, 89, 90, 97, 98, 126, 130, 131, 131, 143, 166, 170, 189, 194, 208, 208, 212, 221, 222, 235, 236, 250, 263, 311, 311, 312, 319, 321, 378, 423, 424, 442, 443, 443, 465, 472, 611, 662, 667, 668, 669, 672, 676, 676, 693, 697, 706, 708, 940, 941, 955, 959, 1217, 1219, 1219, 1310, 1335, 1335, 1335, 1430]}}, "density_of_states": {"bin_width_cm-1": 100, "percent_of_modes": [12, 20, 15, 7, 10, 0, 15, 3, 0, 6, 0, 0, 6, 5, 1], "percent_imaginary": 0.2}, "mean_frequency_cm-1": null, "zero_point_energy_meV_per_atom": null, "vibrational_entropy_J_per_K_mol_atoms": null, "isochoric_heat_capacity_J_per_K_mol_atoms": null}, "ground_state": {"method": "r²SCAN", "program": "our DFT code", "energy_above_hull_meV_per_atom": 35, "magnetic_order": "antiferromagnetic"}, "notes_on_the_results": {"notes": ["There are imaginary modes at 1 of the 5 wavevectors that were calculated. The lowest calculated mode is 25i cm⁻¹ at Γ. It has 64% of its kinetic energy on Cu and 35% on O, and moves the atoms mostly along c. O moves furthest. So the crystal would probably distort at 0 K, unless zero-point motion prevents it. Heat can make such a structure stable, which harmonic phonons can't show.", "The sums over the modes don't count as values, since they need every mode to be real. With every imaginary mode, which is 0.2% of all, taken as a real one of the same size, the sums over the zone give a mean frequency of 480 cm⁻¹, a zero-point energy of 89.2 meV per atom, and at 298 K an entropy of 19.8 and a heat capacity of 16.7 J/(K·mol of atoms). The lowest gap in the spectrum runs from 355 to 376 cm⁻¹.", "The forces are those of its calculated antiferromagnetic order at 0 K.", "The remaining notes are on the crystal's structure and ground state.", "Without a U, the gap in r²SCAN of a compound with moments on an open d shell can be several times too narrow."]}, "run_times": {"this_property": ["Our DFT code, r²SCAN single point, 90 runs (spin-polarised): from 26 s (22 atoms, 128 k-points) to 4.3 min (44 atoms, 64 k-points) on 16 vCPUs, summing to 2.3 h.", "Our DFT code, PBEsol+U single point, 4 runs (22 atoms, spin-polarised): from 14 s to 22 s (both of those: 32 k-points) on 4 vCPUs (AMD EPYC), summing to 66 s.", "Our DFT code, PBEsol+U single point (22 atoms, 144 k-points, spin-polarised): 18 s on 16 vCPUs (AMD EPYC).", "Our DFT code, PBEsol+U search for the lowest filling of the orbitals, 2 runs (22 atoms, 16 k-points, spin-polarised, light settings): 13 to 17 s each on 4 vCPUs (AMD EPYC).", "Our DFT code, PBEsol+U relaxation (22 atoms, 32 k-points, spin-polarised, 6 steps): 15 s on 16 vCPUs (AMD EPYC).", "Our DFT code, PBEsol+U single point with band energies, 3 runs (22 atoms, 144 k-points, spin-polarised): from 24 s (bands at 15 k-points) to 30 s (bands at 32 k-points) on 16 vCPUs (AMD EPYC), summing to 81 s.", "Our DFT code, PBEsol+U DFPT permittivity and Born charges with their ground state (22 atoms, 72 k-points, 192-point k-mesh for the field's response in a reduced basis, spin-polarised): 5.6 min on 16 vCPUs (AMD EPYC).", "phonopy, phonon spectrum and thermal properties from given force constants (22 atoms): 7 s on 4 vCPUs (AMD EPYC).", "phonopy, phonon density of states from given force constants (22 atoms): 3 s on 4 vCPUs (AMD EPYC).", "phonopy, phonon dispersion from given force constants (22 atoms): 2 s on 4 vCPUs (AMD EPYC).", "Together these used 39 vCPU-hours."]}}